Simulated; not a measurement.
{"formula": "In2O3", "space_group": "R-3c", "property": "lattice thermal conductivity", "of": {"temperature_K": 600}, "method": {"name": "the phonons' Boltzmann equation with three-phonon, four-phonon and isotope scattering, and wave-like tunnelling between branches, on forces from r²SCAN", "program": "The DFT code, phono3py 4.13 and FourPhonon 1.3, with our own scripts for the force constants", "known_error": "In our test of r²SCAN near 300 K on 7 crystals with such strongly damped phonons, it was typically a factor of 1.4 from the measured value, and mostly too low."}, "notes": ["The conductivity is a mean over directions, for the perfect lattice as it is at 0 K, whether or not that survives to this temperature.", "The force constants were fitted to the forces in 96 randomly displaced supercells, with Born charges found by perturbation theory with r²SCAN.", "The strongest bonds set the cubic forces' share, which says little of a loosely held atom.", "The carriers' medians are weighted by the heat that each mode carries, and that of the free path needn't be the product of the other two. These medians follow whichever modes still carry the heat, so more scattering can raise them.", "Branches are counted from the lowest at each wavevector.", "The phonons' mesh has 1,089 wavevectors, and a listed mode's share of the heat is that of all its equivalent wavevectors together. The modes nearest Γ also stand for the longer waves that the mesh misses, so their shares, and those of the lowest frequencies, depend on the mesh.", "Tunnelling between branches is in the conductivity, and is left out of the shares of the heat and of the medians.", "The grains' walls are taken to scatter every phonon. The values by axis within one grain have the bulk crystal's tunnelling.", "Wavevectors q are in the reciprocal axes of the conventional cell.", "The remaining notes are on the crystal's structure and ground state.", "The measured crystal that matches it was made under high pressure, and may be only metastable at normal pressure.", "A real form can lie above another if it is made at high pressure or temperature. DFT can also misrank two forms, as r²SCAN puts rutile above anatase, and hcp Co above bcc.", "The gap of an oxide of Zn, Cd, In or tetravalent Sn in r²SCAN is often half the real one."], "caution": "Some of these results are doubtful; see the notes after them.", "structure": {"cell": {"a": 5.508, "c": 14.561}, "sites": [["In", "12c", 0, 0, 0.143], ["O", "18e", 0.2966, 0, 0.25]], "relaxed_in": "r²SCAN", "starting_structure": "a measured one from the Crystallography Open Database"}, "values": {"conductivity_W_per_m_K": 7.2, "conductivity_by_axis_W_per_m_K": {"a": 7.2, "b": 7.2, "c": 7.1}, "isotopically_pure_conductivity_W_per_m_K": 7.2, "conductivity_in_100_nm_grains_W_per_m_K": 4.6, "conductivity_by_axis_within_one_100_nm_grain_W_per_m_K": {"a": 4.7, "b": 4.7, "c": 4.3}, "frequency_below_which_heat_is_carried_in_100_nm_grains_cm-1": {"50%": 87, "90%": 203}, "percent_of_heat_by_the_lowest_three_branches_in_100_nm_grains": 64, "lattice_thermal_diffusivity_mm2_per_s": 2.3, "isochoric_heat_capacity_MJ_per_m3_K": 3.05, "heat_carriers": {"median_free_path_nm": 44, "median_speed_km_per_s": 3.0, "median_lifetime_ps": 12, "percent_of_heat_capacity_that_carries_half_the_heat": 0.61}, "frequency_below_which_heat_is_carried_cm-1": {"50%": 59, "90%": 173}, "percent_of_heat_by_frequency_cm-1": {"0 to 25": 9, "25 to 50": 30, "50 to 75": 19, "75 to 100": 14, "100 to 125": 9, "125 to 150": 4, "150 to 175": 5, "175 to 200": 3, "200 to 225": 2, "over 225": 5}, "percent_of_heat_by_branch": {"1": 17, "2": 31, "3": 29, "4": 3, "5": 2, "6": 3, "7 to 30": 15}, "modes_that_carry_the_most_heat": [{"branch": 3, "at": "q = (1/11, 0, 0)", "equivalent_wavevectors": 6, "frequency_cm-1": 41, "speed_km_per_s": 6.3, "lifetime_ps": 43, "percent_of_heat": 7.3}, {"branch": 3, "at": "q = (0, 0, 1/3)", "equivalent_wavevectors": 2, "frequency_cm-1": 42, "speed_km_per_s": 5.4, "lifetime_ps": 84, "percent_of_heat": 4.9}, {"branch": 2, "at": "q = (1/11, 0, 0)", "equivalent_wavevectors": 6, "frequency_cm-1": 20, "speed_km_per_s": 3.1, "lifetime_ps": 120, "percent_of_heat": 4.9}, {"branch": 2, "at": "q = (1/11, 0, 1/3)", "equivalent_wavevectors": 6, "frequency_cm-1": 31, "speed_km_per_s": 3.0, "lifetime_ps": 97, "percent_of_heat": 4.0}, {"branch": 1, "at": "q = (0, 1/11, 1/3)", "equivalent_wavevectors": 6, "frequency_cm-1": 30, "speed_km_per_s": 3.0, "lifetime_ps": 73, "percent_of_heat": 2.9}, {"branch": 3, "at": "q = (1/11, 0, 1/3)", "equivalent_wavevectors": 6, "frequency_cm-1": 59, "speed_km_per_s": 5.8, "lifetime_ps": 18, "percent_of_heat": 2.6}, {"branch": 1, "at": "q = (1/11, 0, 0)", "equivalent_wavevectors": 6, "frequency_cm-1": 19, "speed_km_per_s": 3.0, "lifetime_ps": 66, "percent_of_heat": 2.6}, {"branch": 3, "at": "q = (1/11, 1/11, 0)", "equivalent_wavevectors": 6, "frequency_cm-1": 70, "speed_km_per_s": 6.1, "lifetime_ps": 16, "percent_of_heat": 2.1}], "heat_capacity_weighted_anharmonic_linewidth_percent_of_frequency": 4.1, "cubic_forces_at_classical_thermal_displacements_percent_of_harmonic": 23, "four_phonon_percent_of_heat_carrying_phonons_scattering": 9, "tunnelling_percent_of_conductivity": 6}, "ground_state": {"method": "r²SCAN", "program": "dft", "energy_above_hull_meV_per_atom": 21, "magnetic_order": "none"}, "notes_on_the_results": {"notes": ["The conductivity would be 9% higher without four-phonon scattering, and unchanged in the relaxation-time approximation.", "Our own correction for the longest sound waves, which phono3py's mesh samples poorly, gives 14% of the conductivity.", "Tunnelling isn't calculated again for the mean values without four-phonon scattering, with one isotope of each element and in grains, but is held at 0.46 W/(m K).", "By the fitted force constants, the lowest optical mode at Γ is 128 cm⁻¹, moving the atoms mostly along c, with 98% of its kinetic energy on In; and the lowest mode of the waves that double the cell, at q = (0, 1/2, 1), is 87 cm⁻¹, with 87% of its kinetic energy on In and 13% on O.", "At 600 K its phonons are strongly damped. Heat then also shifts their frequencies, which is left out, and can change the value by a third or more.", "A separate calculation of its harmonic spectrum, by frozen waves, found no imaginary mode at its own wavevectors.", "The remaining notes are on the crystal's structure and ground state.", "The crystal lies 21 meV per atom above another structure of this formula, a measured one (COD 2310009) in space group Ia-3."]}, "run_times": {"this_property": ["Drawing of randomly displaced supercells: 2 s on 4 vCPUs (AMD EPYC).", "r²SCAN single point, 56 runs: from 9 s (30 atoms, 12 k-points) to 45 s (50 atoms, 2×2×2 k-mesh) on 4 vCPUs, summing to 18 min.", "r²SCAN single point, 44 runs: from 6 s (50 atoms, 9 k-points) to 17 s (50 atoms, 3×3×3 k-mesh) on 16 vCPUs (AMD EPYC), summing to 6.9 min.", "r²SCAN DFPT permittivity and Born charges with their ground state (10 atoms, 5×5×5 k-mesh, further k-points of its own for the field's response): 57 s on 4 vCPUs (Intel Xeon 6975P-C).", "phono3py and FourPhonon, phonon Boltzmann transport with three-phonon scattering and randomly sampled four-phonon processes, after a fit of force constants to given forces (10 atoms, 1,089 three-phonon q-points): 3.8 min on 16 vCPUs (Intel Xeon).", "Together these used 4.1 vCPU-hours."]}}